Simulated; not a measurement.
{"formula": "Cu2SiS3", "space_group": "Cmc2_1", "property": "electric field gradients and quadrupole couplings", "method": {"name": "r²SCAN", "program": "dft", "known_error": "In our tests on 74 crystals, 83 quadrupole couplings of various elements lay typically 10% from the measured ones, and within 25% four times in five, though small ones can be far off."}, "notes": ["The gradients are for atoms at rest. Vzz is the tensor's principal value of largest size. A coupling is the size of eQVzz/h, for the isotope's tabulated quadrupole moment Q (Stone, IAEA, INDC(NDS)-0833, 2021). A site's number counts its element's sites in the structure's order.", "The remaining notes are on the crystal's structure and ground state.", "r²SCAN puts Cu's and Ag's filled d levels too high, so such a compound's gap is typically 0.6 to 1.1 eV too narrow, and can close."], "values": {"sites": {"Cu": {"Vzz_1e21_V_per_m2": 2.85, "asymmetry": 0.17, "Vzz_axis": "towards a neighbouring S", "isotope": "63Cu", "quadrupole_coupling_size_MHz": 15.2, "highest_NQR_line_MHz": 7.63}, "Si": {"Vzz_1e21_V_per_m2": -3.46, "asymmetry": 0.69}, "S1": {"Vzz_1e21_V_per_m2": -11.2, "asymmetry": 0.77, "isotope": "33S", "quadrupole_coupling_size_MHz": 18.8, "highest_NQR_line_MHz": 10.3}, "S2": {"Vzz_1e21_V_per_m2": 9.87, "asymmetry": 0.08, "isotope": "33S", "quadrupole_coupling_size_MHz": 16.6, "highest_NQR_line_MHz": 8.29}}}, "structure": {"cell": {"a": 10.91, "b": 6.352, "c": 6.043}, "sites": [["Cu", "8b", 0.1614, 0.1637, 0], ["Si", "4a", 0, 0.3309, 0.4711], ["S", "4a", 0, 0.3449, 0.8428], ["S", "8b", 0.1616, 0.1771, 0.3749]], "relaxed_in": "r²SCAN", "starting_structure": "a calculated one from the Materials Project"}, "ground_state": {"method": "r²SCAN", "program": "dft", "energy_above_hull_meV_per_atom": 8, "magnetic_order": "none"}, "notes_on_the_results": {"notes": ["By Löwdin's projections, Cu's d orbitals hold 9.81 electrons, and dxy + dx²−y² − (dxz + dyz)/2 − dz² is +0.02, with z along the axis of Vzz. These counts move charge from anions to cations, so they compare only between sites with like neighbours, and to about 0.03 electron. A positive imbalance makes Vzz more positive, but uneven p orbitals, which aren't counted, often outweigh it."]}, "run_times": {"this_property": ["r²SCAN single point with electric field gradients (12 atoms, 180 k-points): 21 s on 4 vCPUs (AMD EPYC).", "r²SCAN single point (12 atoms, 180 k-points): 25 s on 4 vCPUs (AMD EPYC).", "Together these used 3.1 vCPU-minutes."]}}